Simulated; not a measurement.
{"molecule": "AsMe", "what": "The cross section and rate for the ionisation of methylarsenic by electrons, with its polarisability, in the gas", "formula": "CH3As", "ligands": {"Me": "methyl"}, "about": "Each species is calculated as one molecule in vacuum, in its lowest form found. Molecules are chosen to fill series, and some have never been made.", "series": ["The ions of MMe, in the gas", "The ions of AsX, in the gas", "The ions of AsHₙMe, in the gas", "The ions of AsMeₙ, in the gas"], "method": {"structure": "The lowest form found of the neutral, a triplet, from starts that the learned potential OrbMol-v2 proposed. It was relaxed in ωB97X-D3(BJ), in PySCF.", "cross_section": "The binary-encounter-Bethe (BEB) model of Kim and Rudd (Phys. Rev. A 50, 3954), a formula with no fitted constant, on the binding and kinetic energies of Hartree–Fock orbitals from PySCF 2.15.1. Those are in def2-TZVP. The level with the largest share (96%) of the orbital that ωB97X-D3(BJ)'s ion lacks is moved to ωB97M-V's vertical ionisation energy, as is any that lies above that, and the others keep Hartree–Fock's energies, which are often too deep. The rates depend strongly on those levels, so they're rougher than the peak. It's the total over all the ions that a collision gives, but leaves out excitation followed by autoionisation. Orbitals of like energies are listed together. Atoms beyond Ne have that basis uncontracted, and SBKJC core potentials, after Huo and Kim (Chem. Phys. Lett. 319, 576). Ionisation from those cores is left out.", "on_G₀W₀'s_levels": "The same sum, on ωB97X-D3(BJ)'s orbitals in that basis, with their binding energies from PySCF's G₀W₀ (density-fitted, by analytic continuation), and with no level moved. Each estimates a band of the photoelectron spectrum, without spin–orbit coupling, though beyond about 20 eV a real band often breaks up into satellites. Levels that DFT puts deeper than 40 eV only keep DFT's energies, and are marked so. A level's make-up is Löwdin's, in the free atoms' orbitals. Each spin has levels of its own, which only roughly stand for the ion's multiplets.", "dipole_and_polarisability": "ωB97M-V without its VV10 term, in PySCF, with all electrons in x2c-TZVPPall and diffuse functions. The polarisability is the electronic part alone, from the dipole in small static fields."}, "checks_against_measurements": ["On 13 measured peak cross sections of main-group molecules (etchants, CO2 and halides of Si, Ga, Ge and Sn), BEB on Hartree–Fock's levels is off by a mean of 1.54 Å² (20.6%), and it misses the limits that were set beforehand (20% in values, 50% in their differences, and 85% of those with the right sign). Its mean signed error is -9.8%, and its largest is 3.71 Å². Its differences between related molecules are 38% off, and 10 of the 11 that are clearly not zero have the right sign. On those 13, BEB on G₀W₀'s levels is off by 22.7%, and misses the limits too. On 7 more (alcohols, oxides of nitrogen and C2H2), which are too few to judge, the two are off by 12.5% and 20.6%, or 16.1% and 19.5% with a rough value for SiMe4.", "The rates, and the cross sections away from the peak, aren't checked.", "On 240 measured photoelectron bands up to 20 eV, of 50 small closed-shell molecules with no metal (matched in order), G₀W₀ is off by a mean of 0.24 eV (1.6%) and at most 1.0 eV, which passes the limit of 3% that was set beforehand. On 58 measured first bands of closed shells, many with heavy atoms, G₀W₀ is off by a mean of 0.15 eV (1.3%) and at most 0.5 eV, which passes the limit of 3% that was set beforehand. Radicals' aren't checked.", "On 16 measured polarisabilities (of hydrides, halides, three metallocenes and OsO4), ωB97M-V is off by a mean of 0.31 Å³ (3.6%), which passes the limit of 6% that was set beforehand, as do its trends. It had no case like this one, so this counts as unchecked."], "vertical_ionisation_energy_eV": {"ωB97M-V": 8.56, "PBE0-D3(BJ)": 8.71, "r²SCAN-D4": 8.81, "B2GP-PLYP-D3(BJ)": 8.63, "CCSD(T)": 8.7}, "Hartree–Fock_orbitals_[binding_eV,kinetic_eV,electrons]": [[9.2, 14.6, 2, "moved to the ionisation energy"], [10.6, 20.6, 1], [11.4, 22.1, 1], [15.3, 25.6, 2], [15.7, 24.7, 2], [17.3, 15.5, 1], [21.1, 16.4, 1], [26.0, 31.5, 1], [26.5, 27.8, 1], [305.6, 435.9, 2]], "BEB_cross_section_Å²": {"10 eV": 0.427, "12 eV": 1.13, "15 eV": 2.18, "20 eV": 3.88, "30 eV": 6.01, "50 eV": 7.34, "70 eV": 7.34, "100 eV": 6.81, "200 eV": 5.05, "500 eV": 2.81, "1000 eV": 1.67}, "its_peak": {"eV": 59, "Å²": 7.42}, "BEB_rate_coefficient_for_Maxwellian_electrons_m³_per_s": {"kT = 2 eV": {"value": 5.3e-16, "with_the_methods'_highest_and_lowest_ionisation_energies": [4.6e-16, 5.3e-16]}, "kT = 3 eV": {"value": 3.2e-15, "with_the_methods'_highest_and_lowest_ionisation_energies": [2.9e-15, 3.2e-15]}, "kT = 5 eV": {"value": 1.6e-14, "with_the_methods'_highest_and_lowest_ionisation_energies": [1.5e-14, 1.6e-14]}, "kT = 10 eV": {"value": 6.5e-14, "with_the_methods'_highest_and_lowest_ionisation_energies": [6.3e-14, 6.5e-14]}}, "on_G₀W₀'s_levels": {"G₀W₀_levels_[binding_eV,kinetic_eV,electrons,make-up]": [[8.8, 14.8, 2, "95% As 4p"], [10.6, 22.1, 1, "42% As 4p, 33% C 2p"], [11.2, 22.8, 1, "43% As 4p, 38% C 2p"], [14.7, 25.5, 4, "58% C 2p, 36% H 1s"], [16.8, 15.6, 1, "64% As 4s, 27% C 2p"], [18.4, 17.2, 1, "64% As 4s"], [23.1, 29.7, 2, "48% C 2s, 33% H 1s"], [279.6, 435.5, 2, "99% C 1s", "DFT's"]], "BEB_cross_section_Å²": {"10 eV": 0.314, "12 eV": 0.99, "15 eV": 2.05, "20 eV": 3.89, "30 eV": 6.2, "50 eV": 7.6, "70 eV": 7.61, "100 eV": 7.06, "200 eV": 5.23, "500 eV": 2.91, "1000 eV": 1.73}, "its_peak": {"eV": 59, "Å²": 7.68}, "BEB_rate_coefficient_for_Maxwellian_electrons_m³_per_s": {"kT = 2 eV": 4.6e-16, "kT = 3 eV": 2.9e-15, "kT = 5 eV": 1.5e-14, "kT = 10 eV": 6.6e-14}, "agreement": "Its first level, at 8.84 eV, is 2% above ωB97M-V's vertical ionisation energy without its spin–orbit shift. Its peak is 4% above that on Hartree–Fock's levels, and its rate at kT = 3 eV is 8% below theirs."}, "in_ωB97M-V": {"dipole_moment_D": 0.99, "mean_polarisability_Å³": 6.93}, "atoms_in_ωB97X-D3(BJ)_Å": "As 0.000 0.000 0.000; C -0.611 0.388 -1.820; H -1.684 0.593 -1.821; H -0.416 -0.466 -2.473; H -0.086 1.260 -2.216", "run_times": ["ωB97X-D3(BJ) relaxations of a neutral species, with its vibrations, and its single points in four functionals and with spin–orbit coupling, and its ions at that structure, its Hartree–Fock orbitals and its dipole in small fields, in PySCF (5 atoms): 128 s on 4 vCPUs (AMD EPYC).", "ωB97X-D3(BJ) single points of a neutral and its cation, with the neutral's Hartree–Fock orbitals and G0W0 levels, in PySCF (5 atoms): 24 s on 4 vCPUs (AMD EPYC)."]}